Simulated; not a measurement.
{"formula": "C6H2NF5", "space_group": "Cc", "property": "Bader charges", "method": {"name": "r²SCAN+rVV10, with Bader's analysis of the density", "program": "our DFT code", "known_error": "In our tests on over 100 crystals, our DFT code's and VASP's mean charges of an element differed by 0.01 e in the median, and by about 0.3 e at most, in perchlorates, where our DFT code's match a calculation with all the electrons."}, "notes": ["Sites are numbered by element in the order of the structure's list, and are given only where an element's atoms differ by 0.05 e or more.", "A Bader charge is not an oxidation state: in a salt it's usually smaller, and in an alloy it also counts how the atoms share the space.", "Our own script averages the atoms' charges, and gives any maximum of the density on a bond between two like atoms of a non-metal or metalloid to those atoms.", "The remaining notes are on the crystal's structure and ground state.", "In a crystal of molecules, the gap in r²SCAN+rVV10 was typically 35 to 45% narrower than by G₀W₀ in our tests."], "structure": {"cell": {"a": 7.569, "b": 13.123, "c": 6.172, "beta": 111.25}, "sites": [["C", "4a", 0, 0.0904, 0], ["C", "4a", 0.0629, 0.3024, 0.0029], ["C", "4a", 0.1646, 0.1284, 0.9811], ["C", "4a", 0.1956, 0.2323, 0.9852], ["C", "4a", 0.3673, 0.3419, 0.5228], ["C", "4a", 0.3988, 0.2381, 0.522], ["H", "4a", 0.1888, 0.4298, 0.9404], ["H", "4a", 0.4829, 0.0497, 0.4812], ["N", "4a", 0.0976, 0.4054, 0.0146], ["F", "4a", 0.2078, 0.3765, 0.5425], ["F", "4a", 0.2663, 0.1735, 0.5372], ["F", "4a", 0.294, 0.0639, 0.9588], ["F", "4a", 0.3583, 0.2674, 0.9739], ["F", "4a", 0.4699, 0.4896, 0.994]], "relaxed_in": "r²SCAN+rVV10", "starting_structure": "a measured one from the Crystallography Open Database"}, "values": {"mean_charges_e": {"C": 0.61, "H": 0.45, "N": -1.2, "F": -0.67}, "charges_of_unlike_sites_e": {"C1": 0.63, "C2": 0.57, "C3": 0.62, "C4": 0.6, "C5": 0.64, "C6": 0.59}, "mean_basin_volumes_Å3": {"C": 7.7, "H": 3.3, "N": 16.0, "F": 14.7}}, "ground_state": {"method": "r²SCAN+rVV10", "program": "our DFT code", "energy_above_hull_meV_per_atom": 315, "magnetic_order": "none"}, "notes_on_the_results": {"notes": ["The remaining notes are on the crystal's structure and ground state.", "Its volume ends 5% smaller than in the measured structure from which it began. The calculation leaves out thermal and zero-point expansion."]}, "run_times": {"this_property": ["Our DFT code, r²SCAN+rVV10 single point with Bader charges (28 atoms, 150 k-points): 25 s on 16 vCPUs (AMD EPYC)."]}}